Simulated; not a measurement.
{"formula": "Y2Ge2O7", "space_group": "Fd-3m", "property": "point defect", "of": {"defect": "interstitial O"}, "method": {"name": "HSE06 supercell at one k-point, with the atoms held where r²SCAN left them after a search in PBEsol, and corrected for its size", "program": "VASP 6.6.1, with our DFT code for the band gap and the permittivities, and pydefect 0.10.1 for the correction", "known_error": "This sort of defect wasn't checked systematically, but donors' levels deeper than 0.1 eV were 0.3 eV from measured ones on average, and anion vacancies' 0.5 eV."}, "notes": ["Each charge's spin was chosen at a k-point that splits degenerate levels, and in PBEsol unless another came close there, so a higher one may be the true one. Only its likeliest places were calculated, so a lower one may have been missed. Only the nearest neighbours are listed, so longer bonds may be left out.", "The remaining notes are on the crystal's structure and ground state.", "The gap in r²SCAN is typically 20 to 30% too narrow, by our tests."], "caution": "Some of these results are doubtful; see the notes after them.", "values": {"host_band_gap_eV": 5.19, "stable_charges": [1, 0, -1, -2], "transition_levels": [{"charges": "+1/0", "above_valence_band_eV": 0.96, "below_conduction_band_eV": 4.23}, {"charges": "0/-1", "above_valence_band_eV": 2.91, "below_conduction_band_eV": 2.27}, {"charges": "-1/-2", "above_valence_band_eV": 3.58, "below_conduction_band_eV": 1.61}]}, "structure": {"origin_choice": 2, "cell": {"a": 9.915}, "sites": [["Y", "16c", 0, 0, 0], ["Ge", "16d", 0.5, 0.5, 0.5], ["O", "8a", 0.125, 0.125, 0.125], ["O", "48f", 0.4236, 0.125, 0.125]], "relaxed_in": "r²SCAN", "starting_structure": "a calculated one from the Materials Project"}, "ground_state": {"method": "r²SCAN", "program": "our DFT code", "energy_above_hull_meV_per_atom": 0, "magnetic_order": "none"}, "notes_on_the_results": {"notes": ["Charges from +2 to −2 were calculated, in a supercell of 88 atoms whose images lie 9.9 Å apart. There, at one mean-value k-point, away from Γ, VASP relaxed 18 defect structures with PBEsol, and then, with r²SCAN, the best at each charge that the defect held. A relaxation stops, often at its first step in the second functional, once it is predicted to gain under 4 meV more in the first or 8 meV in the second, and that gain is counted. One that runs out of steps may have up to 50 meV left. The size correction (after Kumagai and Oba) uses a static permittivity of 16.7.", "VASP then ran HSE06 on five of the defect's structures and on the perfect cell, with the atoms held. Those are the states that were stable in r²SCAN or might become so, and the hybrid hasn't tested any other charge. The valence-band top is the perfect cell's highest level, moved by r²SCAN's step from its k-point to the true top, and the gap of 5.2 eV is HSE06's by our DFT code.", "As the Fermi level rises through the gap, the defect's charge goes from +1 to 0, then −1, then −2. (+1/0) lies 0.96 eV above the valence-band top and 4.23 eV below the conduction-band bottom. (0/−1) lies 2.91 eV above the valence-band top and 2.27 eV below the conduction-band bottom. (−1/−2) lies 3.58 eV above the valence-band top and 1.61 eV below the conduction-band bottom.", "Counting from the valence-band top, the study from r²SCAN's energies, in the same gap, has (+2/+1) at 0.55 eV; (+1/0) at 0.95 eV; (0/−1) at 2.76 eV; (−1/−2) at 3.60 eV.", "At a charge of −2, it has 3 Y at 2.14 Å and 7 O at 2.21 to 2.49 Å. At a charge of −1, with one unpaired electron and 61% of the atoms' spin on one O, it has 3 O at 1.95 to 2.38 Å and 3 Y at 2.17 Å. At a charge of 0, it has 1 O at 1.48 Å. At a charge of +1, with one unpaired electron and 77% of the atoms' spin on two O, it has 1 O at 1.33 Å.", "At a charge of +2, HSE06 leaves a force of 2.4 eV/Å, net of any in the perfect cell, on an atom of a localised state that misses being stable by 0.05 eV, so that state might gain up to some tenths of an eV by relaxing.", "HSE06 often makes so wide a gap too narrow, by a few tenths of an eV or, in the widest, by over 2 eV, so levels may lie further from one edge or both than is given, and one just inside the true gap may be missed."]}, "run_times": {"this_property": ["Our DFT code, r²SCAN single point (22 atoms, 4×4×4 k-mesh): 6 s on 4 vCPUs (Intel Xeon 6975P-C).", "Our DFT code, HSE06 single point with band energies, 2 runs (22 atoms, 3×3×3 k-mesh, bands at 1 k-point): 18 to 24 s each on 16 vCPUs (AMD EPYC).", "Our DFT code, r²SCAN single point with band energies (22 atoms, 4×4×4 k-mesh, bands at 4 k-points): 7 s on 4 vCPUs (Intel Xeon 6975P-C).", "Our DFT code, r²SCAN DFPT Γ-point phonons, permittivity and Born charges with their ground state (22 atoms, 4×4×4 k-mesh, further k-points of its own for the field's response): 7.3 min on 4 vCPUs (AMD EPYC 7R43).", "pydefect, finite-size charge corrections, 22 runs: 2 to 5 s each on 4 vCPUs, summing to 64 s.", "Its runs, timed or not, include those on the perfect crystal, and the semilocal search for the defect's structures."]}}